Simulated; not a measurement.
{"material": "amorphous Y₀.₉Si₀.₁O₁.₅₅ on GaSb", "family": "amorphous insulators on silicon, germanium and other cubic channels", "design": {"channel": "GaSb", "host": "Y", "guest": "Si", "share": 0.1, "nitrogen": 0}, "what": "one periodic stack of amorphous Y₀.₉Si₀.₁O₁.₅₅ and GaSb(001), with two interfaces", "formula": "Ga48Y54O105Sb40Si6", "method": "A stack is periodic, with two abrupt interfaces on GaSb(001), and has no native oxide, interlayer, hydrogen or fixed charge. Both of the channel's faces end in Ga. The insulator has just enough extra anions to take the electrons of the faces' cut bonds. The insulator was melted and quenched between the faces by the learned potential PET-MAD, with every mass set to 25 u, under restraints that keep the channel whole, its back bonds free of anions, the anions apart and the film unpolarised. Then r²SCAN relaxed it for up to about eight steps at one k-point, with the channel's inner planes held, and lined up the two sides by the potentials at their atoms. The insulator's edges are medians over 6 cells of the glass alone, which PET-MAD quenched and r²SCAN relaxed. They are from PBE0 with 1/ε∞ of exact exchange, in one snapshot of PET-MAD's zero-point and 300 K vibrations. The channel's edges are HSE06's at r²SCAN's lattice, with the valence edge raised as spin–orbit coupling raises r²SCAN's. The code is our DFT code, but for the channel's lattice and spin–orbit shift and the glass's ε∞, which are VASP's.", "check_against_measurements": {"summary": "This method failed its check, against internal photoemission from one group on 12 channels and photoemission from seven groups on silicon. Between channels, a change in the insulator's conduction edge over the channel's valence edge was 0.68 eV off (root mean square), where 0.5 was allowed and predicting no change gives 0.70. A change of insulator was 0.69 eV off for electrons, against 0.64, and 0.87 for holes, against 0.92. Without silica, both were about twice as far off as predicting no change. Against internal photoemission, the conduction edges of insulators other than silica lay 0.5 eV too low on silicon, on average, and 0.5 eV too high on germanium. Barriers for holes were 0.7 eV too high on average, and Al₂O₃'s and HfO₂'s on silicon 0.9 to 2.3 eV too high. Nine of the alloy channels weren't compared, SiGe among them. The channel's gap, which the barrier for electrons subtracts, is unchecked, as are the density, the permittivity and the bonds.", "properties": {}}, "caveats": ["The potential feels no long-range field, and it sets where the ions near the interface end up, and so the interface's dipole. Melting eight pairs again in r²SCAN moved their mean barriers by up to 0.7 eV, and the standard errors leave that out.", "A stack has a gap if r²SCAN gives it over 0.3 eV at its one k-point. The others are averaged in, and the mean is unsound if they are the majority.", "By our own rule, a cell is partly crystallised if its cations' strongest Bragg peak is over half a perfect crystal's. Glassy ones have 0.15 to 0.4 of it, and some lie between.", "The hybrid's gaps of these glasses can miss those of real films by about 2 eV either way. Silica's is 9.9 eV against a measured 8.9 (Afanas'ev and Stesmans, 2000)."], "this_stack": {"electron_barrier_ev": 2.14, "hole_barrier_ev": 3.367, "r2scan_gap_at_one_k_point_ev": 1.132}, "mean_of_all_stacks": {"electron_barrier_ev": 2.394, "hole_barrier_ev": 3.114, "percent_with_a_gap": 100.0}, "partly_crystallised": false, "strongest_bragg_peak_of_the_cations": 0.198, "mean_atom_of_the_channel_faces": {"bonds_to_insulator_anions": 2.062, "bonds_to_insulator_cations": 0.062, "bonds_along_the_face": 0.0, "share_with_under_four_bonds": 0.0}, "largest_force_left_ev_angstrom": 0.203, "quench_ps": 13.8, "structure_from_learned_potential": {"lattice_angstrom": [[12.272, 0.0, 0.0], [0.0, 12.272, 0.0], [0.0, 0.0, 34.413]], "sites_fractional": [["Ga", 0.0463, 0.0557, 0.4525], ["Ga", 0.2648, 0.2265, 0.4524], ["Ga", 0.9838, 0.4663, 0.4492], ["Ga", 0.268, 0.7898, 0.4528], ["Ga", 0.4903, 0.9655, 0.4517], ["Ga", 0.7594, 0.2932, 0.448], ["Ga", 0.4963, 0.5114, 0.4368], ["Ga", 0.7276, 0.6994, 0.445], ["Sb", 0.1389, 0.3672, 0.4072], ["Sb", 0.3853, 0.1119, 0.4023], ["Sb", 0.1243, 0.8885, 0.4069], ["Sb", 0.3653, 0.6441, 0.4007], ["Sb", 0.6229, 0.3782, 0.3969], ["Sb", 0.8797, 0.1388, 0.4082], ["Sb", 0.6319, 0.8652, 0.4057], ["Sb", 0.8842, 0.6132, 0.4027], ["Ga", 0.0052, 0.2526, 0.3592], ["Ga", 0.2511, 0.9999, 0.3574], ["Ga", 0.0026, 0.7539, 0.3593], ["Ga", 0.2497, 0.5013, 0.3588], ["Ga", 0.4986, 0.2453, 0.3566], ["Ga", 0.7569, 0.0038, 0.3608], ["Ga", 0.5021, 0.7521, 0.3567], ["Ga", 0.7516, 0.5023, 0.3554], ["Sb", 0.125, 0.125, 0.312], ["Sb", 0.375, 0.375, 0.312], ["Sb", 0.125, 0.625, 0.312], ["Sb", 0.375, 0.875, 0.312], ["Sb", 0.625, 0.125, 0.312], ["Sb", 0.875, 0.375, 0.312], ["Sb", 0.625, 0.625, 0.312], ["Sb", 0.875, 0.875, 0.312], ["Ga", 0.0, 0.0, 0.2675], ["Ga", 0.25, 0.25, 0.2675], ["Ga", 0.0, 0.5, 0.2675], ["Ga", 0.25, 0.75, 0.2675], ["Ga", 0.5, 0.0, 0.2675], ["Ga", 0.75, 0.25, 0.2675], ["Ga", 0.5, 0.5, 0.2675], ["Ga", 0.75, 0.75, 0.2675], ["Sb", 0.125, 0.375, 0.2229], ["Sb", 0.375, 0.125, 0.2229], ["Sb", 0.125, 0.875, 0.2229], ["Sb", 0.375, 0.625, 0.2229], ["Sb", 0.625, 0.375, 0.2229], ["Sb", 0.875, 0.125, 0.2229], ["Sb", 0.625, 0.875, 0.2229], ["Sb", 0.875, 0.625, 0.2229], ["Ga", 0.0, 0.25, 0.1783], ["Ga", 0.25, 0.0, 0.1783], ["Ga", 0.0, 0.75, 0.1783], ["Ga", 0.25, 0.5, 0.1783], ["Ga", 0.5, 0.25, 0.1783], ["Ga", 0.75, 0.0, 0.1783], ["Ga", 0.5, 0.75, 0.1783], ["Ga", 0.75, 0.5, 0.1783], ["Sb", 0.125, 0.125, 0.1337], ["Sb", 0.375, 0.375, 0.1337], ["Sb", 0.125, 0.625, 0.1337], ["Sb", 0.375, 0.875, 0.1337], ["Sb", 0.625, 0.125, 0.1337], ["Sb", 0.875, 0.375, 0.1337], ["Sb", 0.625, 0.625, 0.1337], ["Sb", 0.875, 0.875, 0.1337], ["Ga", 0.0038, 0.0004, 0.0877], ["Ga", 0.2468, 0.2548, 0.087], ["Ga", 0.9972, 0.5025, 0.0888], ["Ga", 0.2477, 0.7556, 0.0897], ["Ga", 0.5038, 0.9989, 0.0881], ["Ga", 0.7475, 0.2543, 0.0887], ["Ga", 0.5047, 0.4933, 0.0893], ["Ga", 0.7508, 0.7511, 0.0879], ["Sb", 0.1265, 0.3919, 0.0414], ["Sb", 0.3932, 0.1418, 0.0442], ["Sb", 0.149, 0.8978, 0.0424], ["Sb", 0.3657, 0.6173, 0.0486], ["Sb", 0.6497, 0.3986, 0.0437], ["Sb", 0.878, 0.1323, 0.0431], ["Sb", 0.6339, 0.881, 0.0413], ["Sb", 0.8725, 0.6249, 0.0433], ["Ga", 0.9691, 0.2951, 0.0021], ["Ga", 0.324, 0.9937, 0.9953], ["Ga", 0.0236, 0.75, 0.0119], ["Ga", 0.2192, 0.5492, 0.9944], ["Ga", 0.5435, 0.2581, 0.0026], ["Ga", 0.7359, 0.0385, 0.9954], ["Ga", 0.4812, 0.7519, 0.0088], ["Ga", 0.7913, 0.5082, 0.9812], ["O", 0.2334, 0.1192, 0.5664], ["O", 0.588, 0.9243, 0.8225], ["O", 0.6974, 0.9209, 0.7605], ["O", 0.8797, 0.4994, 0.8672], ["O", 0.8447, 0.8334, 0.6126], ["O", 0.9622, 0.014, 0.6956], ["O", 0.3995, 0.8555, 0.8833], ["O", 0.5893, 0.8227, 0.6052], ["O", 0.0368, 0.715, 0.8025], ["O", 0.7996, 0.0132, 0.9462], ["O", 0.3322, 0.5223, 0.6402], ["Y", 0.181, 0.2608, 0.6835], ["Y", 0.1993, 0.2422, 0.8362], ["Y", 0.2479, 0.4474, 0.7809], ["O", 0.1207, 0.7616, 0.5887], ["O", 0.8147, 0.2607, 0.8867], ["Y", 0.7233, 0.2883, 0.5986], ["Y", 0.6161, 0.1658, 0.6782], ["Y", 0.2165, 0.5385, 0.6923], ["Y", 0.4801, 0.8988, 0.6484], ["O", 0.1865, 0.8777, 0.7501], ["O", 0.3215, 0.2696, 0.641], ["O", 0.0997, 0.5072, 0.742], ["O", 0.1464, 0.6839, 0.6652], ["O", 0.1233, 0.9218, 0.6569], ["Y", 0.7855, 0.4246, 0.8205], ["O", 0.3344, 0.3793, 0.8369], ["O", 0.5333, 0.2276, 0.8877], ["O", 0.9287, 0.6047, 0.5573], ["Y", 0.7074, 0.4408, 0.7051], ["O", 0.0045, 0.2956, 0.7026], ["O", 0.8061, 0.8769, 0.8261], ["O", 0.5885, 0.2038, 0.5586], ["Y", 0.7149, 0.7131, 0.6467], ["Y", 0.7031, 0.2047, 0.7692], ["O", 0.8441, 0.4396, 0.5934], ["O", 0.9205, 0.9968, 0.8788], ["Y", 0.5006, 0.8771, 0.933], ["O", 0.5298, 0.0085, 0.5011], ["Y", 0.7629, 0.8927, 0.8902], ["O", 0.0452, 0.2562, 0.8803], ["Y", 0.0054, 0.7755, 0.6399], ["Si", 0.7133, 0.9496, 0.8058], ["Y", 0.2337, 0.3902, 0.5915], ["O", 0.3909, 0.0521, 0.7875], ["O", 0.1299, 0.0892, 0.9226], ["O", 0.2576, 0.2391, 0.7757], ["O", 0.089, 0.5345, 0.8964], ["O", 0.6384, 0.4783, 0.5242], ["Y", 0.2654, 0.4897, 0.887], ["O", 0.4045, 0.8707, 0.9891], ["Y", 0.0025, 0.8547, 0.8445], ["Y", 0.8119, 0.9225, 0.7123], ["Y", 0.9498, 0.4375, 0.6584], ["O", 0.8289, 0.2362, 0.5484], ["O", 0.036, 0.9839, 0.5728], ["Si", 0.8495, 0.5728, 0.5928], ["Y", 0.4868, 0.5191, 0.9515], ["O", 0.31, 0.3878, 0.7161], ["O", 0.9012, 0.6089, 0.635], ["O", 0.9903, 0.021, 0.5017], ["O", 0.2297, 0.2871, 0.9114], ["Y", 0.0375, 0.5527, 0.834], ["O", 0.5339, 0.6765, 0.5205], ["O", 0.1272, 0.4118, 0.6494], ["O", 0.7973, 0.3328, 0.6615], ["O", 0.6542, 0.2409, 0.4808], ["O", 0.8849, 0.4996, 0.7118], ["Y", 0.5127, 0.3835, 0.8523], ["O", 0.6388, 0.7639, 0.8911], ["Y", 0.7168, 0.9654, 0.6121], ["O", 0.0699, 0.1377, 0.6485], ["O", 0.0407, 0.2692, 0.9538], ["O", 0.6357, 0.1504, 0.9782], ["Y", 0.2452, 0.9574, 0.8859], ["Y", 0.3602, 0.607, 0.5199], ["O", 0.0275, 0.5136, 0.4967], ["Y", 0.9221, 0.1565, 0.8442], ["O", 0.8824, 0.5661, 0.9413], ["O", 0.6718, 0.5179, 0.9474], ["Y", 0.2045, 0.035, 0.7768], ["O", 0.0826, 0.1142, 0.8163], ["O", 0.8609, 0.3708, 0.9756], ["O", 0.1119, 0.65, 0.9831], ["O", 0.547, 0.1002, 0.7335], ["O", 0.0744, 0.3273, 0.5601], ["O", 0.415, 0.7913, 0.7945], ["O", 0.7393, 0.6422, 0.5869], ["O", 0.8685, 0.267, 0.7978], ["O", 0.8734, 0.3727, 0.4702], ["Y", 0.0896, 0.6561, 0.5312], ["O", 0.5606, 0.291, 0.6321], ["Y", 0.4963, 0.0888, 0.8427], ["Y", 0.496, 0.9318, 0.7577], ["Si", 0.6318, 0.5976, 0.5059], ["O", 0.5337, 0.0605, 0.6359], ["O", 0.3682, 0.8896, 0.4732], ["Si", 0.0857, 0.0339, 0.6784], ["O", 0.7403, 0.683, 0.5011], ["O", 0.3909, 0.3392, 0.5653], ["O", 0.4204, 0.8774, 0.7063], ["O", 0.608, 0.0073, 0.8987], ["O", 0.65, 0.5017, 0.8505], ["O", 0.7691, 0.129, 0.7159], ["Y", 0.3246, 0.0469, 0.5141], ["Y", 0.9901, 0.9701, 0.9372], ["O", 0.5489, 0.3155, 0.711], ["O", 0.9075, 0.5215, 0.7891], ["O", 0.0936, 0.8542, 0.9025], ["O", 0.6408, 0.5786, 0.6758], ["Y", 0.4394, 0.3914, 0.6648], ["O", 0.9001, 0.768, 0.7025], ["Y", 0.6911, 0.1123, 0.521], ["O", 0.469, 0.3234, 0.962], ["O", 0.712, 0.3827, 0.7643], ["Y", 0.2175, 0.9313, 0.5912], ["O", 0.6181, 0.5917, 0.4567], ["O", 0.5108, 0.7034, 0.9592], ["Y", 0.2703, 0.6739, 0.6096], ["O", 0.1722, 0.0831, 0.7104], ["O", 0.7625, 0.1313, 0.6304], ["Y", 0.5042, 0.3305, 0.5144], ["O", 0.1018, 0.3888, 0.8105], ["O", 0.3681, 0.2168, 0.4915], ["Y", 0.4307, 0.2223, 0.7557], ["Y", 0.8929, 0.1763, 0.6742], ["Y", 0.8173, 0.7842, 0.5495], ["O", 0.4311, 0.4715, 0.4828], ["O", 0.1822, 0.9031, 0.8298], ["Y", 0.9316, 0.3926, 0.914], ["Si", 0.0457, 0.9265, 0.5299], ["Y", 0.7477, 0.6061, 0.8959], ["O", 0.3302, 0.1155, 0.8665], ["O", 0.2283, 0.6892, 0.4895], ["O", 0.7222, 0.9397, 0.5486], ["O", 0.2264, 0.5529, 0.5609], ["O", 0.269, 0.6614, 0.7357], ["O", 0.5406, 0.2395, 0.8058], ["O", 0.7367, 0.0783, 0.816], ["Y", 0.3847, 0.2, 0.9247], ["O", 0.2989, 0.5203, 0.9512], ["O", 0.9631, 0.8198, 0.969], ["Y", 0.5032, 0.8463, 0.5484], ["O", 0.6849, 0.8874, 0.6717], ["O", 0.356, 0.029, 0.943], ["O", 0.158, 0.1377, 0.478], ["Y", 0.0142, 0.6836, 0.9279], ["O", 0.8856, 0.7508, 0.8869], ["Y", 0.6879, 0.162, 0.9166], ["Y", 0.924, 0.396, 0.5343], ["Y", 0.252, 0.8136, 0.6979], ["Y", 0.5055, 0.769, 0.845], ["Y", 0.4374, 0.1834, 0.5971], ["Y", 0.2359, 0.7483, 0.792], ["Y", 0.0739, 0.1546, 0.5482], ["Si", 0.1146, 0.2205, 0.9191], ["O", 0.3644, 0.7422, 0.5616], ["O", 0.3189, 0.8354, 0.6352], ["O", 0.4453, 0.5065, 0.892], ["O", 0.2276, 0.5827, 0.8272], ["O", 0.1779, 0.9212, 0.5238], ["O", 0.9816, 0.8122, 0.5231], ["Y", 0.9649, 0.6388, 0.7436], ["O", 0.3949, 0.9809, 0.57], ["Y", 0.9782, 0.3745, 0.7588]]}, "structure_after_r2scan": {"lattice_angstrom": [[12.272, 0.0, 0.0], [0.0, 12.272, 0.0], [0.0, 0.0, 34.413]], "sites_fractional": [["Ga", 0.0414, 0.0471, 0.4495], ["Ga", 0.2596, 0.2191, 0.4504], ["Ga", 0.9712, 0.457, 0.4515], ["Ga", 0.2661, 0.7756, 0.4504], ["Ga", 0.4874, 0.9542, 0.4477], ["Ga", 0.7489, 0.2801, 0.4468], ["Ga", 0.4937, 0.5028, 0.4349], ["Ga", 0.7259, 0.6874, 0.4444], ["Sb", 0.1342, 0.3666, 0.409], ["Sb", 0.3831, 0.1058, 0.4011], ["Sb", 0.1233, 0.8822, 0.4062], ["Sb", 0.3668, 0.6387, 0.3992], ["Sb", 0.6206, 0.3724, 0.3955], ["Sb", 0.8772, 0.134, 0.407], ["Sb", 0.6347, 0.8568, 0.4051], ["Sb", 0.8838, 0.6064, 0.4028], ["Ga", 0.0039, 0.2519, 0.3593], ["Ga", 0.2477, 0.9959, 0.3567], ["Ga", 0.0005, 0.7515, 0.3591], ["Ga", 0.2465, 0.4985, 0.3587], ["Ga", 0.495, 0.2415, 0.3557], ["Ga", 0.7565, 0.001, 0.3602], ["Ga", 0.5018, 0.7504, 0.3559], ["Ga", 0.7495, 0.4999, 0.3551], ["Sb", 0.125, 0.125, 0.312], ["Sb", 0.375, 0.375, 0.312], ["Sb", 0.125, 0.625, 0.312], ["Sb", 0.375, 0.875, 0.312], ["Sb", 0.625, 0.125, 0.312], ["Sb", 0.875, 0.375, 0.312], ["Sb", 0.625, 0.625, 0.312], ["Sb", 0.875, 0.875, 0.312], ["Ga", 0.0, 0.0, 0.2675], ["Ga", 0.25, 0.25, 0.2675], ["Ga", 0.0, 0.5, 0.2675], ["Ga", 0.25, 0.75, 0.2675], ["Ga", 0.5, 0.0, 0.2675], ["Ga", 0.75, 0.25, 0.2675], ["Ga", 0.5, 0.5, 0.2675], ["Ga", 0.75, 0.75, 0.2675], ["Sb", 0.125, 0.375, 0.2229], ["Sb", 0.375, 0.125, 0.2229], ["Sb", 0.125, 0.875, 0.2229], ["Sb", 0.375, 0.625, 0.2229], ["Sb", 0.625, 0.375, 0.2229], ["Sb", 0.875, 0.125, 0.2229], ["Sb", 0.625, 0.875, 0.2229], ["Sb", 0.875, 0.625, 0.2229], ["Ga", 0.0, 0.25, 0.1783], ["Ga", 0.25, 0.0, 0.1783], ["Ga", 0.0, 0.75, 0.1783], ["Ga", 0.25, 0.5, 0.1783], ["Ga", 0.5, 0.25, 0.1783], ["Ga", 0.75, 0.0, 0.1783], ["Ga", 0.5, 0.75, 0.1783], ["Ga", 0.75, 0.5, 0.1783], ["Sb", 0.125, 0.125, 0.1337], ["Sb", 0.375, 0.375, 0.1337], ["Sb", 0.125, 0.625, 0.1337], ["Sb", 0.375, 0.875, 0.1337], ["Sb", 0.625, 0.125, 0.1337], ["Sb", 0.875, 0.375, 0.1337], ["Sb", 0.625, 0.625, 0.1337], ["Sb", 0.875, 0.875, 0.1337], ["Ga", 0.0009, 0.0026, 0.0871], ["Ga", 0.2439, 0.2559, 0.0867], ["Ga", 0.9933, 0.5048, 0.0885], ["Ga", 0.2467, 0.7553, 0.0897], ["Ga", 0.5016, 0.9985, 0.0877], ["Ga", 0.7468, 0.2541, 0.088], ["Ga", 0.5008, 0.496, 0.0888], ["Ga", 0.7496, 0.7518, 0.0878], ["Sb", 0.1145, 0.3867, 0.0403], ["Sb", 0.3816, 0.1342, 0.044], ["Sb", 0.1411, 0.8919, 0.0421], ["Sb", 0.3541, 0.6106, 0.0473], ["Sb", 0.6369, 0.391, 0.042], ["Sb", 0.8684, 0.1258, 0.0408], ["Sb", 0.6247, 0.8738, 0.0405], ["Sb", 0.863, 0.6209, 0.0427], ["Ga", 0.9544, 0.2904, 0.0006], ["Ga", 0.3056, 0.9855, 0.9956], ["Ga", 0.0104, 0.7488, 0.0113], ["Ga", 0.1978, 0.5446, 0.9934], ["Ga", 0.5236, 0.2492, 0.0019], ["Ga", 0.718, 0.0322, 0.9946], ["Ga", 0.4698, 0.7453, 0.0075], ["Ga", 0.7631, 0.4961, 0.9815], ["O", 0.239, 0.1087, 0.5647], ["O", 0.5564, 0.9126, 0.8219], ["O", 0.6638, 0.9095, 0.7597], ["O", 0.8457, 0.4909, 0.8661], ["O", 0.8394, 0.8261, 0.6111], ["O", 0.9343, 0.9939, 0.6917], ["O", 0.3689, 0.8492, 0.8813], ["O", 0.5769, 0.8243, 0.6013], ["O", 0.0024, 0.7033, 0.8009], ["O", 0.7749, 0.0033, 0.9446], ["O", 0.3088, 0.5053, 0.6383], ["Y", 0.1521, 0.2448, 0.6822], ["Y", 0.169, 0.238, 0.8297], ["Y", 0.2178, 0.4636, 0.7772], ["O", 0.1274, 0.7547, 0.5825], ["O", 0.7865, 0.2503, 0.8865], ["Y", 0.6941, 0.2754, 0.5983], ["Y", 0.5829, 0.1476, 0.6767], ["Y", 0.1862, 0.5218, 0.6882], ["Y", 0.4698, 0.8826, 0.6483], ["O", 0.1648, 0.8616, 0.7468], ["O", 0.2923, 0.2573, 0.6383], ["O", 0.0597, 0.4964, 0.7351], ["O", 0.1365, 0.6732, 0.66], ["O", 0.1036, 0.906, 0.6538], ["Y", 0.7522, 0.4126, 0.8193], ["O", 0.3061, 0.3734, 0.8279], ["O", 0.502, 0.2158, 0.8861], ["O", 0.9364, 0.6332, 0.568], ["Y", 0.6759, 0.4224, 0.7038], ["O", 0.9754, 0.2791, 0.7012], ["O", 0.774, 0.8644, 0.8252], ["O", 0.565, 0.1891, 0.5572], ["Y", 0.7189, 0.6978, 0.6535], ["Y", 0.6685, 0.1913, 0.7679], ["O", 0.8472, 0.4386, 0.591], ["O", 0.8905, 0.9868, 0.8766], ["Y", 0.473, 0.8674, 0.931], ["O", 0.5221, 0.9992, 0.4974], ["Y", 0.7339, 0.8843, 0.8896], ["O", 0.0165, 0.2531, 0.8768], ["Y", 0.0046, 0.7612, 0.6274], ["Si", 0.6815, 0.9377, 0.805], ["Y", 0.2151, 0.3795, 0.5899], ["O", 0.3597, 0.0355, 0.7867], ["O", 0.0997, 0.0859, 0.9192], ["O", 0.2219, 0.2072, 0.7704], ["O", 0.055, 0.5222, 0.8959], ["O", 0.6326, 0.464, 0.523], ["Y", 0.2319, 0.4768, 0.8862], ["O", 0.3998, 0.8717, 0.99], ["Y", 0.9699, 0.8442, 0.8435], ["Y", 0.7821, 0.9127, 0.7128], ["Y", 0.9242, 0.4219, 0.6595], ["O", 0.8003, 0.2249, 0.5487], ["O", 0.0366, 0.9698, 0.569], ["Si", 0.8472, 0.5712, 0.595], ["Y", 0.4576, 0.5061, 0.9499], ["O", 0.2773, 0.3732, 0.7137], ["O", 0.8881, 0.5988, 0.6399], ["O", 0.9856, 0.0124, 0.4987], ["O", 0.2039, 0.283, 0.9067], ["Y", 0.0032, 0.5435, 0.8334], ["O", 0.5275, 0.6607, 0.5171], ["O", 0.1005, 0.3972, 0.6475], ["O", 0.7724, 0.3201, 0.6579], ["O", 0.6425, 0.2296, 0.4793], ["O", 0.8481, 0.4768, 0.7127], ["Y", 0.4804, 0.3702, 0.8488], ["O", 0.6084, 0.7548, 0.8899], ["Y", 0.7098, 0.9465, 0.6092], ["O", 0.0403, 0.1228, 0.6462], ["O", 0.0215, 0.2698, 0.9511], ["O", 0.619, 0.1444, 0.9778], ["Y", 0.2143, 0.9506, 0.8834], ["Y", 0.3536, 0.5899, 0.5184], ["O", 0.9991, 0.5054, 0.5007], ["Y", 0.8922, 0.1478, 0.843], ["O", 0.8514, 0.5593, 0.9411], ["O", 0.6434, 0.506, 0.9466], ["Y", 0.1725, 0.0235, 0.7742], ["O", 0.0499, 0.1063, 0.8138], ["O", 0.8425, 0.3638, 0.9753], ["O", 0.0932, 0.6469, 0.9813], ["O", 0.5173, 0.0852, 0.7334], ["O", 0.0626, 0.306, 0.5563], ["O", 0.3837, 0.7773, 0.7938], ["O", 0.7344, 0.6349, 0.5887], ["O", 0.8354, 0.2572, 0.7967], ["O", 0.8648, 0.3559, 0.4695], ["Y", 0.0835, 0.6452, 0.5281], ["O", 0.535, 0.2776, 0.631], ["Y", 0.4642, 0.0758, 0.8418], ["Y", 0.4653, 0.9166, 0.7572], ["Si", 0.6278, 0.5828, 0.5043], ["O", 0.478, 0.0529, 0.6392], ["O", 0.3677, 0.8755, 0.4695], ["Si", 0.0581, 0.0166, 0.6747], ["O", 0.7369, 0.668, 0.5011], ["O", 0.3736, 0.3354, 0.5634], ["O", 0.4017, 0.8509, 0.7054], ["O", 0.5792, 0.9966, 0.8986], ["O", 0.6162, 0.4903, 0.8496], ["O", 0.7408, 0.1175, 0.7145], ["Y", 0.3264, 0.0305, 0.5087], ["Y", 0.9628, 0.9636, 0.9351], ["O", 0.5175, 0.297, 0.7098], ["O", 0.8761, 0.507, 0.7884], ["O", 0.064, 0.8471, 0.9004], ["O", 0.6264, 0.5672, 0.6762], ["Y", 0.4097, 0.3726, 0.6636], ["O", 0.8361, 0.7444, 0.7056], ["Y", 0.6731, 0.0999, 0.5199], ["O", 0.4456, 0.3119, 0.9614], ["O", 0.6732, 0.3702, 0.7641], ["Y", 0.2191, 0.918, 0.5865], ["O", 0.6188, 0.5781, 0.455], ["O", 0.4819, 0.6933, 0.9571], ["Y", 0.2671, 0.6604, 0.6071], ["O", 0.1426, 0.0656, 0.7073], ["O", 0.7279, 0.1172, 0.6292], ["Y", 0.4923, 0.3189, 0.5133], ["O", 0.0747, 0.3856, 0.8062], ["O", 0.3614, 0.2065, 0.4899], ["Y", 0.3973, 0.2058, 0.7548], ["Y", 0.864, 0.1606, 0.6719], ["Y", 0.813, 0.7726, 0.548], ["O", 0.426, 0.4598, 0.48], ["O", 0.1484, 0.8934, 0.8273], ["Y", 0.9037, 0.3867, 0.9132], ["Si", 0.042, 0.9156, 0.5254], ["Y", 0.7161, 0.5957, 0.8955], ["O", 0.2997, 0.1074, 0.8649], ["O", 0.2239, 0.6756, 0.4873], ["O", 0.7146, 0.9272, 0.5455], ["O", 0.2144, 0.5418, 0.5586], ["O", 0.2386, 0.6287, 0.7392], ["O", 0.5077, 0.2229, 0.8046], ["O", 0.7061, 0.0661, 0.8148], ["Y", 0.355, 0.191, 0.9235], ["O", 0.2706, 0.5139, 0.9489], ["O", 0.9442, 0.8161, 0.9689], ["Y", 0.5003, 0.8311, 0.5448], ["O", 0.6635, 0.8799, 0.6694], ["O", 0.3259, 0.0203, 0.9423], ["O", 0.1527, 0.1298, 0.4754], ["Y", 0.9848, 0.676, 0.9281], ["O", 0.8565, 0.7429, 0.8871], ["Y", 0.6583, 0.1537, 0.9154], ["Y", 0.9057, 0.3665, 0.5342], ["Y", 0.233, 0.7987, 0.6952], ["Y", 0.4754, 0.7591, 0.844], ["Y", 0.4091, 0.1705, 0.5944], ["Y", 0.2039, 0.7409, 0.7917], ["Y", 0.0829, 0.1381, 0.5425], ["Si", 0.0879, 0.2176, 0.9151], ["O", 0.3643, 0.7234, 0.5602], ["O", 0.3077, 0.8232, 0.6334], ["O", 0.4113, 0.4813, 0.8911], ["O", 0.1929, 0.5786, 0.8277], ["O", 0.1742, 0.9148, 0.5182], ["O", 0.9771, 0.8024, 0.5188], ["Y", 0.9238, 0.6222, 0.7428], ["O", 0.3863, 0.9602, 0.5631], ["Y", 0.9481, 0.3603, 0.7574]]}, "definitions": "The barrier for holes is the channel's valence edge less the insulator's, and that for electrons is the insulator's conduction edge less the channel's. By our own rule, the glass's valence edge passes over one filled level for every 20 anions, which in oxides usually puts it 0.2 to 0.7 eV under the highest, and with nitrogen can put it further. Its conduction edge passes over up to as many empty levels that are spread over fewer than ten atoms.", "run_times": ["r²SCAN and HSE06 on the channel's crystal in our DFT code (8 atoms): 64 s on 16 vCPUs (AMD EPYC).", "melt, quench and vibrations of the glass with PET-MAD, 6 runs (102 atoms): 940 to 2,115 s each on 4 vCPUs (AMD EPYC, Intel Xeon).", "r²SCAN relaxation of the glass in our DFT code, 6 runs (102 atoms): 167 to 469 s each on 16 vCPUs (AMD EPYC, Intel Xeon).", "levels of the glass in our DFT code, once with HSE06 and twice with dielectric-dependent PBE0, 6 runs (102 atoms): 212 to 444 s each on 16 vCPUs (AMD EPYC, Intel Xeon).", "melt and quench of the insulator on the channel with PET-MAD, 10 runs (253 atoms): 1,223 to 1,869 s each on 16 vCPUs (AMD EPYC).", "r²SCAN relaxation of the stack in our DFT code, 10 runs (253 atoms): 307 to 991 s each on 16 vCPUs (AMD EPYC, Intel Xeon)."]}